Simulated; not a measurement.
{"series": "H₂ splitting across the bonds of amorphous MgSiO₃", "what_changes": "the bond", "about": "These values are gathered from the members' own records, and the series may have further members that aren't given here. A pair of members is compared in the methods that have both. The methods disagree on it if two put it in opposite orders, each by more than any stated margin, and it's otherwise too close to tell if one is within that margin. Signs are counted likewise. A percentage is null where the mean size is within the margin. Agreement between methods doesn't show that they're right.", "quantities": [{"quantity": "the lowest top over the free gas, in eV", "methods_and_checks": ["Plane-wave PAW DFT in VASP 6.6.1, at Γ, in periodic amorphous cells with no surface, which a learned potential quenched or annealed and DFT relaxed. The learned potential PET-MAD searched the bonds, and r²SCAN+rVV10 repeated a few. The other methods are single points at its structures. A molecule H–Y splits across a bond M–X, to give M–Y and X–H. It reacts, with no second one to help it, and energies have no zero-point term. A top is a path's highest saddle, and its barrier counts from the lowest minimum found before it, inside the film. A lowest value is among the few bonds that DFT repeated, and a typical one is a mean over about three near the potential's median. Energies over the free gas include the strain of making room in a cell of fixed volume, which a surface would spare, and which can outweigh the bonds' own energies in a dense film or for a large molecule. At a metal, Y usually ends among several cations, of which M is only one and needn't be the nearest, so a film's different bonds can give much the same products. In a silicate X may have no second Si, so that the reaction there cuts no bridge between two Si. These reactions missed our thin check against measurements: the lowest energies of reaction were about 1.1 eV (530%) too low, the measured ones lay between our lowest and typical ones, and one of three orders was wrong. In small molecules all four functionals put such tops about 0.2 eV (15%) under CCSD(T)'s, so their agreement doesn't bound the error. A typical value is also unsure by about 0.2 eV (11 to 27%), from the choice of bonds. In films with a metal, a harder search moved values by up to 0.4 eV (about half their size), and a large molecule's typical ones by far more."], "agreement": {"margin": 0.1, "all methods": {"on_each_pair's_order": {"agree": 1, "disagree": 0}}, "r²SCAN against r²SCAN+rVV10": {"on_each_pair's_order": {"agree": 1, "disagree": 0}, "mean_difference": 0.12, "mean_absolute_difference_as_percent_of_the_mean_size": 8.5}, "rev-vdW-DF2 against r²SCAN+rVV10": {"on_each_pair's_order": {"agree": 1, "disagree": 0}, "mean_difference": 0.03, "mean_absolute_difference_as_percent_of_the_mean_size": 5.0}, "PBE0-D3(BJ) against r²SCAN+rVV10": {"on_each_pair's_order": {"agree": 1, "disagree": 0}, "mean_difference": -0.12, "mean_absolute_difference_as_percent_of_the_mean_size": 8.5}}}, {"quantity": "the barrier at the bond with the lowest top, in eV", "methods_and_checks": ["Plane-wave PAW DFT in VASP 6.6.1, at Γ, in periodic amorphous cells with no surface, which a learned potential quenched or annealed and DFT relaxed. The learned potential PET-MAD searched the bonds, and r²SCAN+rVV10 repeated a few. The other methods are single points at its structures. A molecule H–Y splits across a bond M–X, to give M–Y and X–H. It reacts, with no second one to help it, and energies have no zero-point term. A top is a path's highest saddle, and its barrier counts from the lowest minimum found before it, inside the film. A lowest value is among the few bonds that DFT repeated, and a typical one is a mean over about three near the potential's median. Energies over the free gas include the strain of making room in a cell of fixed volume, which a surface would spare, and which can outweigh the bonds' own energies in a dense film or for a large molecule. At a metal, Y usually ends among several cations, of which M is only one and needn't be the nearest, so a film's different bonds can give much the same products. In a silicate X may have no second Si, so that the reaction there cuts no bridge between two Si. These reactions missed our thin check against measurements: the lowest energies of reaction were about 1.1 eV (530%) too low, the measured ones lay between our lowest and typical ones, and one of three orders was wrong. In small molecules all four functionals put such tops about 0.2 eV (15%) under CCSD(T)'s, so their agreement doesn't bound the error. A typical value is also unsure by about 0.2 eV (11 to 27%), from the choice of bonds. In films with a metal, a harder search moved values by up to 0.4 eV (about half their size), and a large molecule's typical ones by far more."], "agreement": {"margin": 0.1, "all methods": {"on_each_pair's_order": {"agree": 1, "disagree": 0}}, "r²SCAN against r²SCAN+rVV10": {"on_each_pair's_order": {"agree": 1, "disagree": 0}, "mean_difference": 0.01, "mean_absolute_difference_as_percent_of_the_mean_size": 0.8}, "rev-vdW-DF2 against r²SCAN+rVV10": {"on_each_pair's_order": {"agree": 1, "disagree": 0}, "mean_difference": -0.045, "mean_absolute_difference_as_percent_of_the_mean_size": 3.6}, "PBE0-D3(BJ) against r²SCAN+rVV10": {"on_each_pair's_order": {"agree": 1, "disagree": 0}, "mean_difference": -0.07, "mean_absolute_difference_as_percent_of_the_mean_size": 5.5}}}, {"quantity": "the lowest energy of reaction, in eV"}, {"quantity": "a typical top over the free gas, in eV", "methods_and_checks": ["Plane-wave PAW DFT in VASP 6.6.1, at Γ, in periodic amorphous cells with no surface, which a learned potential quenched or annealed and DFT relaxed. The learned potential PET-MAD searched the bonds, and r²SCAN+rVV10 repeated a few. The other methods are single points at its structures. A molecule H–Y splits across a bond M–X, to give M–Y and X–H. It reacts, with no second one to help it, and energies have no zero-point term. A top is a path's highest saddle, and its barrier counts from the lowest minimum found before it, inside the film. A lowest value is among the few bonds that DFT repeated, and a typical one is a mean over about three near the potential's median. Energies over the free gas include the strain of making room in a cell of fixed volume, which a surface would spare, and which can outweigh the bonds' own energies in a dense film or for a large molecule. At a metal, Y usually ends among several cations, of which M is only one and needn't be the nearest, so a film's different bonds can give much the same products. In a silicate X may have no second Si, so that the reaction there cuts no bridge between two Si. These reactions missed our thin check against measurements: the lowest energies of reaction were about 1.1 eV (530%) too low, the measured ones lay between our lowest and typical ones, and one of three orders was wrong. In small molecules all four functionals put such tops about 0.2 eV (15%) under CCSD(T)'s, so their agreement doesn't bound the error. A typical value is also unsure by about 0.2 eV (11 to 27%), from the choice of bonds. In films with a metal, a harder search moved values by up to 0.4 eV (about half their size), and a large molecule's typical ones by far more."], "agreement": {"margin": 0.1, "all methods": {"on_each_pair's_order": {"agree": 1, "disagree": 0}}, "r²SCAN against r²SCAN+rVV10": {"on_each_pair's_order": {"agree": 1, "disagree": 0}, "mean_difference": 0.125, "mean_absolute_difference_as_percent_of_the_mean_size": 5.3}, "rev-vdW-DF2 against r²SCAN+rVV10": {"on_each_pair's_order": {"agree": 1, "disagree": 0}, "mean_difference": 0.035, "mean_absolute_difference_as_percent_of_the_mean_size": 1.5}, "PBE0-D3(BJ) against r²SCAN+rVV10": {"on_each_pair's_order": {"agree": 1, "disagree": 0}, "mean_difference": -0.095, "mean_absolute_difference_as_percent_of_the_mean_size": 4.0}}}, {"quantity": "a typical energy of reaction, in eV", "methods_and_checks": ["Plane-wave PAW DFT in VASP 6.6.1, at Γ, in periodic amorphous cells with no surface, which a learned potential quenched or annealed and DFT relaxed. The learned potential PET-MAD searched the bonds, and r²SCAN+rVV10 repeated a few. The other methods are single points at its structures. A molecule H–Y splits across a bond M–X, to give M–Y and X–H. It reacts, with no second one to help it, and energies have no zero-point term. A top is a path's highest saddle, and its barrier counts from the lowest minimum found before it, inside the film. A lowest value is among the few bonds that DFT repeated, and a typical one is a mean over about three near the potential's median. Energies over the free gas include the strain of making room in a cell of fixed volume, which a surface would spare, and which can outweigh the bonds' own energies in a dense film or for a large molecule. At a metal, Y usually ends among several cations, of which M is only one and needn't be the nearest, so a film's different bonds can give much the same products. In a silicate X may have no second Si, so that the reaction there cuts no bridge between two Si. These reactions missed our thin check against measurements: the lowest energies of reaction were about 1.1 eV (530%) too low, the measured ones lay between our lowest and typical ones, and one of three orders was wrong. In small molecules all four functionals put such tops about 0.2 eV (15%) under CCSD(T)'s, so their agreement doesn't bound the error. A typical value is also unsure by about 0.2 eV (11 to 27%), from the choice of bonds. In films with a metal, a harder search moved values by up to 0.4 eV (about half their size), and a large molecule's typical ones by far more."], "agreement": {"margin": 0.1, "all methods": {"on_each_pair's_order": {"agree": 0, "disagree": 0, "too_close_to_tell": 1}}, "r²SCAN against r²SCAN+rVV10": {"on_each_pair's_order": {"agree": 1, "disagree": 0}, "mean_difference": 0.12, "mean_absolute_difference_as_percent_of_the_mean_size": 6.7}, "rev-vdW-DF2 against r²SCAN+rVV10": {"on_each_pair's_order": {"agree": 0, "disagree": 0, "too_close_to_tell": 1}, "mean_difference": 0.02, "mean_absolute_difference_as_percent_of_the_mean_size": 1.7}, "PBE0-D3(BJ) against r²SCAN+rVV10": {"on_each_pair's_order": {"agree": 1, "disagree": 0}, "mean_difference": -0.13, "mean_absolute_difference_as_percent_of_the_mean_size": 7.3}}}]}